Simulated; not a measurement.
{"formula": "Ti3Co2Al", "space_group": "P4/mmm", "property": "plasma frequency and Fermi velocity", "method": {"name": "r²SCAN", "program": "The DFT code and BoltzTraP2 26.3.1", "known_error": "In our tests on 28 metals, its plasma frequencies missed the measured ones by 13% in the median and were mostly too high, most of all in the magnets Fe and FeSn, at 1.7 and 2.6 times the measured."}, "notes": ["BoltzTraP2 interpolated the bands from 234 irreducible k-points. The sums over the Fermi surface are at 300 K, without spin–orbit coupling. The plasma frequency is Drude's, unscreened. All electrons are taken to have one mean free path λ, which isn't calculated. Correlations that make electrons heavier are left out.", "These are the figures of the magnetic order that is given, and can change much with that order.", "The remaining notes are on the crystal's structure and ground state.", "r²SCAN puts the magnetic metals Cr, Fe and Co too low in energy beside many of their compounds, so one that has been made can seem unstable, most of all where that element is among its competing phases.", "r²SCAN can give a metal moments that are too large, or that the real one lacks, and can choose the wrong order."], "structure": {"cell": {"a": 3.014, "c": 9.426}, "sites": [["Ti", "1a", 0, 0, 0], ["Ti", "2g", 0, 0, 0.313], ["Co", "2h", 0.5, 0.5, 0.1585], ["Al", "1d", 0.5, 0.5, 0.5]], "relaxed_in": "r²SCAN", "starting_structure": "a guess, made by putting other elements into a known structure and scaling its cell"}, "values": {"plasma_frequency_eV": 2.65, "rms_fermi_velocity_1e5_m_per_s": 2.59, "resistivity_times_mean_free_path_1e-16_ohm_m2": 19.9, "lowest_plasma_frequency_eV": 2.48, "highest_plasma_frequency_eV": 2.74, "resistivity_times_mean_free_path_along_best_axis_1e-16_ohm_m2": 18.6, "resistivity_times_mean_free_path_along_worst_axis_1e-16_ohm_m2": 23.1, "spin_polarisation_of_current_percent": 37}, "ground_state": {"method": "r²SCAN", "program": "dft", "energy_above_hull_meV_per_atom": 48, "magnetic_order": "ferromagnetic"}, "notes_on_the_results": {"notes": ["The plasma frequency is 2.74 eV in the ab plane and 2.48 along c, with a root mean square of 2.65.", "The resistivity times λ is 18.6 × 10⁻¹⁶ Ω m² in the ab plane and 23.1 along c, with a harmonic mean of 19.9.", "The mean plasma frequency is 2.19 eV for the majority spin and 1.49 eV for the minority spin, which add in squares. In these sums the two spins have 0.47 and 0.10 states per eV and atom, with root-mean-square velocities of 2.36 and 3.42 × 10⁵ m/s. With one relaxation time, the current's spin polarisation is 37%, in favour of the majority spin."]}, "run_times": {"this_property": ["r²SCAN single point with band energies (6 atoms, 1,024 k-points, bands at 98 k-points, spin-polarised): 21 s on 4 vCPUs (AMD EPYC).", "r²SCAN single point with band energies, 2 runs (6 atoms, 1,024 k-points, spin-polarised): 12 s (bands at 234 k-points) and 15 s (bands at 320 k-points) on 16 vCPUs (AMD EPYC).", "BoltzTraP2, band interpolation and Boltzmann transport, 2 runs (6 atoms, 10 bands): 4 s (98 irreducible k-points) and 5 s (234 irreducible k-points) on 4 vCPUs (Intel Xeon).", "Together these used 9.2 vCPU-minutes."]}}